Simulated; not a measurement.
{"formula": "K3YF6", "space_group": "P2_1/c", "property": "relaxed structure and ground state", "method": {"name": "PBE", "program": "dft", "in_general": "The crystal is relaxed with density functional theory in a plane-wave PAW code, using PBE, a GGA functional, with spin. DFT starts from a learned potential's guess (PET-MAD or PET-OMat) where that lies near the starting structure, and from the starting structure too where the guess goes far. A few collinear magnetic orders are tried wherever a moment survives, and the relaxation keeps the starting symmetry unless such an order lowers it. All this is at 0 K, for perfectly ordered crystals, without zero-point energy, spin–orbit coupling, a Hubbard U or long-range dispersion forces."}, "structure": {"cell": {"a": 6.401, "b": 6.644, "c": 11.113, "beta": 124.39}, "sites": [["K", "2a", 0, 0, 0], ["K", "4e", 0.2259, 0.05, 0.7429], ["Y", "2d", 0.5, 0, 0.5], ["F", "4e", 0.1739, 0.178, 0.451], ["F", "4e", 0.2539, 0.7334, 0.4241], ["F", "4e", 0.3953, 0.0631, 0.2788]], "relaxed_in": "PBE", "starting_structure": "a calculated one from the Materials Project", "before_relaxation": {"space_group": "P2_1/c", "cell": {"a": 6.282, "b": 6.567, "c": 10.779, "beta": 124.17}, "sites": [["K", "2a", 0, 0, 0], ["K", "4e", 0.2237, 0.0563, 0.7431], ["Y", "2d", 0.5, 0, 0.5], ["F", "4e", 0.1695, 0.1776, 0.4501], ["F", "4e", 0.252, 0.7318, 0.4235], ["F", "4e", 0.3944, 0.0634, 0.2741]]}}, "values": {"volume_Å3_per_atom": 19.5, "density_g_per_cm3": 2.73, "formation_energy_eV_per_atom": -3.337, "band_gap_eV": 6.47, "least_direct_gap_eV": 6.54, "magnetic_order": "none"}, "notes_on_the_results": {"notes": ["Relaxed K₃YF₆: space group P2_1/c, 20 atoms in the primitive cell, 19.50 Å³ per atom, 2.73 g/cm³", "Neighbours: K1 has 6 F (2 at 2.61, 2 at 2.70 and 2 at 2.71 Å) [KF₆ octahedron, angles 83 to 97°]. K2 has 7 F at 2.68 to 3.18 Å [1 more F at 3.51 Å]. Y has 6 F (2 at 2.18, 2 at 2.19 and 2 at 2.20 Å) [YF₆ octahedron]. F1 has 1 Y at 2.18 Å and 4 K (2 at 2.61 to 2.69 and 2 at 3.10 to 3.18 Å). F2 has 1 Y at 2.20 Å and 3 K (1 at 2.69, 1 at 2.70 and 1 at 2.92 Å). F3 has 1 Y at 2.19 Å and 3 K (1 at 2.68, 1 at 2.71 and 1 at 2.73 Å). The shortest K–K distance is 3.73 Å and K–Y 3.81 Å.", "Formation energy: −3.337 eV per atom, from bcc K (space group Im-3m), hcp Y (space group P6_3/mmc) and F₂ molecules.", "Magnetism: no moments survive from a start with parallel spins.", "Band gap (PBE): 6.47 eV, indirect, from the zone-boundary point k = (0.5, 0, 0) to Γ. The least direct gap is 6.54 eV, at Γ. Here k is in the reciprocal axes of the conventional cell."]}, "run_times": {"this_calculation": ["PBE single point, 2 runs (20 atoms): 11 s (24 k-points, spin-polarised) and 12 s (96 k-points) on 4 vCPUs (AMD EPYC).", "PBE relaxation (20 atoms, 24 k-points, 5 steps): 9 s on 4 vCPUs (AMD EPYC).", "PBE single point with band energies (20 atoms, 24 k-points, bands at 79 k-points): 6 s on 16 vCPUs (AMD EPYC).", "PBE single point with band energies (20 atoms, 24 k-points, bands at 25 k-points): 15 s on 4 vCPUs (AMD EPYC).", "Together these used 4.7 vCPU-minutes."]}}